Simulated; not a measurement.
{"formula": "Au4GaSn5", "space_group": "Immm", "property": "Mössbauer parameters", "of": {"nucleus": "197Au"}, "method": {"name": "r²SCAN", "program": "dft", "known_error": "Those of linear gold(I) were 11 to 38% too small, and those of square-planar gold(III) up to 1.9 mm/s off, most of all where the measured one is near zero."}, "notes": ["Spin–orbit coupling is left out, which can move the gradients at and beside Au and Sn. In our tests it moved some heavy elements' by next to nothing, and Bi's in Bi₂Se₃ by over half.", "Where the asymmetry is near 1, the signs and Vzz's axis say little.", "The line was fitted to shifts from −1.47 to +2.45 mm/s, so one outside that range may be further off."], "structure": {"cell": {"a": 4.289, "b": 7.246, "c": 15.924}, "sites": [["Au", "4g", 0, 0.2146, 0], ["Au", "4i", 0, 0, 0.2943], ["Ga", "2b", 0, 0.5, 0.5], ["Sn", "2c", 0.5, 0.5, 0], ["Sn", "8l", 0, 0.2715, 0.1693]], "relaxed_in": "r²SCAN", "starting_structure": "a calculated one from the Alexandria database"}, "values": {"sites": {"Au1": {"isomer_shift_mm_per_s": null, "quadrupole_splitting_mm_per_s": -1.13, "Vzz_1e21_V_per_m2": -10.6, "asymmetry": 0.11, "Vzz_axis": "along c (towards a neighbouring Sn)"}, "Au2": {"isomer_shift_mm_per_s": null, "quadrupole_splitting_mm_per_s": 1.39, "Vzz_1e21_V_per_m2": 11.9, "asymmetry": 0.82, "Vzz_axis": "along c"}}}, "ground_state": {"method": "r²SCAN", "program": "dft", "energy_above_hull_meV_per_atom": 73, "magnetic_order": "none"}, "notes_on_the_results": {"notes": ["The parameters are for atoms at rest. Velocities are for the γ ray of 77.3 keV. The splitting has the sign of eQVzz, for the ground level's tabulated quadrupole moment Q of +547 mb (Stone, IAEA, INDC(NDS)-0833, 2021). A site's number counts its element's sites in the structure's order.", "At Au1 the isomer shift comes out as +3.86 mm/s.", "At Au2 the isomer shift comes out as +3.95 mm/s.", "By Löwdin's projections in the DFT code, Au1's d orbitals hold 9.59 electrons, and dxy + dx²−y² − (dxz + dyz)/2 − dz² is +0.02, with z along the axis of Vzz; Au2's d orbitals hold 9.58 electrons, and dxy + dx²−y² − (dxz + dyz)/2 − dz² is −0.04, with z along the axis of Vzz. These counts move charge from anions to cations, so they compare only between sites with like neighbours, and to about 0.03 electron. A positive imbalance makes Vzz more positive, but uneven p orbitals, which aren't counted, often outweigh it.", "The isomer shift is against a source in Pt, from the density at the nucleus by a straight line that is fitted to the measured shifts of 12 sites. It misses those by nearly a fifth of their range, so the shift isn't given as a value."]}, "run_times": {"this_property": ["r²SCAN single point with electric field gradients (10 atoms, 1,620 k-points): 23 s on 16 vCPUs (Intel Xeon).", "r²SCAN single point with electric field gradients on a coarser k-mesh as a check (10 atoms, 800 k-points): 1.8 min on 4 vCPUs (Intel Xeon).", "r²SCAN single point (10 atoms, 432 k-points): 37 s on 4 vCPUs (AMD EPYC).", "Together these used 16 vCPU-minutes."]}}